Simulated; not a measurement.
{"formula": "Li4CuP6O18", "space_group": "P1", "property": "orbital make-up of the electronic states", "method": {"name": "r²SCAN+U (U = 3 eV on Cu), with Löwdin's projections of the states", "program": "our DFT code", "known_error": "In our tests on eleven compounds of Cr to Ni, VASP's U, which acts on other orbitals than our DFT code's, gave the d states 1 to 9 points more of the valence edge, in one made the lowest empty state another band's, and moved the d states' centre up by up to 0.4 eV and the anion's p down by up to 0.6 in the five where those were compared, while another choice of orbitals often changes a share by 10 to 60% of itself."}, "notes": ["Our DFT code projects the states on free atoms' orbitals, made orthogonal by Löwdin's method, and our own script averages over energy, so counts and shares are approximate.", "A shell's centre is the mean energy of the middle 80% of its filled states, over all its element's atoms, and its marks are the means around their 10% and 90% points. Its count includes its share of the bonds, so a formally empty shell has one too.", "What a shell has below the lowest energy that is counted, as in the 2s bands of N, O and F, is left out, so its count can be short.", "Energies are from the valence-band top, and states are counted down to −12 eV. A shell may have gaps between its marks, so its centre is a mean and needn't be a level. Weight in a distant band can pull a mark far out, and the centre too.", "The U lowers the filled states of the shell that it acts on and raises the empty ones, so these figures depend on its size.", "The shares of the highest filled and the lowest empty state are means over any states that are degenerate with them. Those within 0.3 eV can differ, since a flatter band nearby can outweigh that state.", "The rest of the states lies in shells that aren't named, such as most elements' outer s, or in no orbital, as between the atoms. Most metals' empty p shells aren't projected on, so their neighbours' counts and shares take in part of that weight.", "The remaining notes are on the crystal's structure and ground state.", "In our tests on ten oxides and oxychlorides of divalent Cu, the gap in r²SCAN with a U missed measured ones by 0.4 eV on average, and was from 1.0 too narrow to 0.4 too wide.", "r²SCAN+U can choose the wrong magnetic order, or give one to a crystal that really has none."], "caution": "The crystal's structure or ground state is in some doubt; see the notes after the results.", "structure": {"cell": {"a": 7.273, "b": 7.503, "c": 8.052, "alpha": 100.55, "beta": 111.88, "gamma": 97.67}, "sites": [["Li", "1a", 0, 0, 0], ["Li", "1a", 0.0227, 0.7363, 0.2797], ["Li", "1a", 0.4887, 0.1087, 0.3372], ["Li", "1a", 0.7033, 0.0014, 0.6572], ["Cu", "1a", 0.2161, 0.6064, 0.5967], ["P", "1a", 0.172, 0.6423, 0.9756], ["P", "1a", 0.17, 0.0007, 0.7026], ["P", "1a", 0.2412, 0.4091, 0.2227], ["P", "1a", 0.4608, 0.3052, 0.7108], ["P", "1a", 0.569, 0.7069, 0.2702], ["P", "1a", 0.5917, 0.1171, 0.9946], ["O", "1a", 0.083, 0.7733, 0.0701], ["O", "1a", 0.0988, 0.6087, 0.7712], ["O", "1a", 0.1359, 0.4423, 0.0199], ["O", "1a", 0.1499, 0.5179, 0.3371], ["O", "1a", 0.1654, 0.8465, 0.5504], ["O", "1a", 0.2226, 0.2067, 0.2061], ["O", "1a", 0.2325, 0.192, 0.6571], ["O", "1a", 0.3562, 0.003, 0.8873], ["O", "1a", 0.4129, 0.7015, 0.063], ["O", "1a", 0.4422, 0.4976, 0.6966], ["O", "1a", 0.473, 0.5073, 0.2904], ["O", "1a", 0.5434, 0.8596, 0.4016], ["O", "1a", 0.5574, 0.2026, 0.6023], ["O", "1a", 0.5694, 0.3069, 0.9245], ["O", "1a", 0.6414, 0.1553, 0.1938], ["O", "1a", 0.7176, 0.0209, 0.9141], ["O", "1a", 0.767, 0.698, 0.2664], ["O", "1a", 0.9886, 1.0011, 0.7446]], "relaxed_in": "r²SCAN+U (U = 3 eV on Cu)", "starting_structure": "a calculated one from the Alexandria database"}, "values": {"filled_shells": {"Cu 3d": {"electrons_per_atom": 9.1, "centre_eV": -3.02, "lower_mark_eV": -5.6, "upper_mark_eV": -1.1}, "P 3p": {"electrons_per_atom": 1.1, "centre_eV": -5.64, "lower_mark_eV": -9.7, "upper_mark_eV": -1.9}, "O 2p": {"electrons_per_atom": 5.0, "centre_eV": -2.92, "lower_mark_eV": -7.3, "upper_mark_eV": -0.6}}, "shares_within_0.3_eV_of_the_valence_band_top_percent": {"O 2p": 96, "Cu 3d": 1, "P 3p": 1, "the rest": 2}, "shares_within_0.3_eV_of_the_conduction_band_bottom_percent": {"Cu 3d": 72, "O 2p": 21, "P 3p": 2, "the rest": 5}, "shares_of_the_highest_filled_state_percent": {"O 2p": 96, "Cu 3d": 1, "P 3p": 1, "the rest": 2}, "shares_of_the_lowest_empty_state_percent": {"Cu 3d": 73, "O 2p": 20, "P 3p": 2, "the rest": 6}, "other_spins_edge_below_the_valence_band_top_eV": 0.01, "other_spins_edge_above_the_conduction_band_bottom_eV": 3.48, "top_and_bottom_have_opposite_spins": false}, "ground_state": {"method": "r²SCAN+U", "program": "our DFT code", "energy_above_hull_meV_per_atom": 37, "magnetic_order": "ferromagnetic", "kind_of_order_is_decided_in_this_method": false}, "notes_on_the_results": {"notes": ["The remaining notes are on the crystal's structure and ground state.", "The crystal's relaxation moved far from the starting structure.", "The magnetic order is undecided, since the lowest states are too close to rank with confidence. The spins lie 7.3 Å or more apart and hardly couple, so they would be paramagnetic at all but the lowest temperatures.", "The electrons with a U may settle in several states, and this is the lowest that a search found in this cell."]}, "run_times": {"this_property": ["Our DFT code, r²SCAN+U single point with density of states (29 atoms, 4×4×4 k-mesh, 576-point k-mesh for the density of states, spin-polarised): 20 min on 16 vCPUs (Intel Xeon)."]}}